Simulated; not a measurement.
{"series": "O going under δ-Ni₂Si(100)", "what_changes": "the coverage", "about": "These values are gathered from the members' own records, and the series may have further members that aren't given here. A pair of members is compared in the methods that have both. The methods disagree on it if two put it in opposite orders, each by more than any stated margin, and it's otherwise too close to tell if one is within that margin. Signs are counted likewise. A percentage is null where the mean size is within the margin. Agreement between methods doesn't show that they're right.", "quantities": [{"quantity": "the shallow state's energy over that on the face, in eV", "methods_and_checks": ["Plane-wave PAW DFT in VASP 6.6.1, with its usual datasets at 450 eV. rev-vdW-DF2 made the structures, from the proposals of the learned potential PET-MAD. RPBE, BEEF-vdW and r²SCAN+rVV10 are single points on those, with all lengths scaled to each one's own lattice. The face is an ideal one, in a small cell with no other defect, and energies are electronic unless they say otherwise. The shallow zone is the first 2 to 3 Å under the face, and the deep one the next as many. The values are for one atom going under, while any others stay on the face. Our check against measurements, mostly quoted ones, had only lone atoms in pure metals, with no halogen and only two on a lattice site. It added the interstitials' zero-point energies. For the deepest H's energy against the enthalpy of solution in the bulk, in 14 cases (H), rev-vdW-DF2 was off by a mean 0.11 eV (24% of their mean size), and by 21% in the changes between them, which met our mark. The first figure is 42% in RPBE, 52% in BEEF-vdW and 23% in r²SCAN+rVV10. For the face's state against the deepest, beside the enthalpy of segregation, in 15 cases (C, S, Si and H), rev-vdW-DF2 was off by a mean 0.29 eV (23% of their mean size), and by 56% in the changes between them, which missed our mark. The first figure is 25% in RPBE, 25% in BEEF-vdW and 30% in r²SCAN+rVV10. Those on a lattice site were off by 0.70 eV (50%) and 0.75 eV (79%), against measurements that we had marked beforehand as weak. For the barriers against measured ones, most of which are of diffusion in the bulk and were set beside the inner hop's, in 15 cases (C, H, N and O), rev-vdW-DF2 was off by a mean 0.24 eV (18% of their mean size), and by 34% in the changes between them, which missed our mark. The first figure is 17% in RPBE, 19% in BEEF-vdW and 19% in r²SCAN+rVV10."], "members": [{"member": "1.9 on each nm²", "note": "The clean slab may be a magnet, as its test with spin gave no usable energy. The shallow state has a whole plane of the film shifted sideways by 0.3 Å, so its energy may depend on the slab's size. The top before the deep state may be too high, as another route couldn't be settled in DFT. Its proposed saddle didn't converge.", "rev-vdW-DF2": 2.24, "RPBE": 2.51, "BEEF-vdW": 2.43, "r²SCAN+rVV10": 2.47}, {"member": "9.6 on each nm²", "note": "The clean slab may be a magnet, as its test with spin gave no usable energy. The state on the face isn't the lowest that was found. A structure with a further guest on another site lies 0.83 eV lower, in rev-vdW-DF2 on the structures' mesh, and such structures weren't sought for themselves. The shallow state has one of the film's atoms 1.5 Å off its site, so its energy includes that rearrangement. The shallow state isn't the lowest that was found. A structure with one of the film's atoms moved by over 1.5 Å lies 0.31 eV lower, in rev-vdW-DF2 on the structures' mesh, and such structures weren't sought for themselves. The deep state isn't the lowest that was found. A structure with a further guest on another site lies 0.12 eV lower, in rev-vdW-DF2 on the structures' mesh, and such structures weren't sought for themselves. The top before the shallow state is 0.03 eV lower with spin in rev-vdW-DF2, with a moment of 0.2 μB. Every method's energy includes that gain, and the structure wasn't relaxed with it. ", "rev-vdW-DF2": 0.62, "RPBE": 0.84, "BEEF-vdW": 0.74, "r²SCAN+rVV10": 0.52}], "agreement": {"margin": 0.05, "all methods": {"on_each_member's_sign": {"agree": 2, "disagree": 0}, "on_each_pair's_order": {"agree": 1, "disagree": 0}}, "RPBE against rev-vdW-DF2": {"on_each_member's_sign": {"agree": 2, "disagree": 0}, "on_each_pair's_order": {"agree": 1, "disagree": 0}, "mean_difference": 0.245, "mean_absolute_difference_as_percent_of_the_mean_size": 17.1, "mean_absolute_difference_in_changes_between_members_as_percent_of_their_mean_size": 3.1}, "BEEF-vdW against rev-vdW-DF2": {"on_each_member's_sign": {"agree": 2, "disagree": 0}, "on_each_pair's_order": {"agree": 1, "disagree": 0}, "mean_difference": 0.155, "mean_absolute_difference_as_percent_of_the_mean_size": 10.8, "mean_absolute_difference_in_changes_between_members_as_percent_of_their_mean_size": 4.3}, "r²SCAN+rVV10 against rev-vdW-DF2": {"on_each_member's_sign": {"agree": 2, "disagree": 0}, "on_each_pair's_order": {"agree": 1, "disagree": 0}, "mean_difference": 0.065, "mean_absolute_difference_as_percent_of_the_mean_size": 11.5, "mean_absolute_difference_in_changes_between_members_as_percent_of_their_mean_size": 20.4}}}, {"quantity": "the deep state's energy over that on the face, in eV", "methods_and_checks": ["Plane-wave PAW DFT in VASP 6.6.1, with its usual datasets at 450 eV. rev-vdW-DF2 made the structures, from the proposals of the learned potential PET-MAD. RPBE, BEEF-vdW and r²SCAN+rVV10 are single points on those, with all lengths scaled to each one's own lattice. The face is an ideal one, in a small cell with no other defect, and energies are electronic unless they say otherwise. The shallow zone is the first 2 to 3 Å under the face, and the deep one the next as many. The values are for one atom going under, while any others stay on the face. Our check against measurements, mostly quoted ones, had only lone atoms in pure metals, with no halogen and only two on a lattice site. It added the interstitials' zero-point energies. For the deepest H's energy against the enthalpy of solution in the bulk, in 14 cases (H), rev-vdW-DF2 was off by a mean 0.11 eV (24% of their mean size), and by 21% in the changes between them, which met our mark. The first figure is 42% in RPBE, 52% in BEEF-vdW and 23% in r²SCAN+rVV10. For the face's state against the deepest, beside the enthalpy of segregation, in 15 cases (C, S, Si and H), rev-vdW-DF2 was off by a mean 0.29 eV (23% of their mean size), and by 56% in the changes between them, which missed our mark. The first figure is 25% in RPBE, 25% in BEEF-vdW and 30% in r²SCAN+rVV10. Those on a lattice site were off by 0.70 eV (50%) and 0.75 eV (79%), against measurements that we had marked beforehand as weak. For the barriers against measured ones, most of which are of diffusion in the bulk and were set beside the inner hop's, in 15 cases (C, H, N and O), rev-vdW-DF2 was off by a mean 0.24 eV (18% of their mean size), and by 34% in the changes between them, which missed our mark. The first figure is 17% in RPBE, 19% in BEEF-vdW and 19% in r²SCAN+rVV10."], "members": [{"member": "1.9 on each nm²", "note": "The clean slab may be a magnet, as its test with spin gave no usable energy. The shallow state has a whole plane of the film shifted sideways by 0.3 Å, so its energy may depend on the slab's size. The top before the deep state may be too high, as another route couldn't be settled in DFT. Its proposed saddle didn't converge.", "rev-vdW-DF2": 2.58, "RPBE": 2.88, "BEEF-vdW": 2.83, "r²SCAN+rVV10": 2.82}, {"member": "5.7 on each nm²", "note": "The clean slab may be a magnet, as its test with spin gave no usable energy. The state on the face isn't the lowest that was found. A structure with one of the film's atoms moved by over 1.5 Å lies 0.14 eV lower, in rev-vdW-DF2 on the structures' mesh, and such structures weren't sought for themselves.", "rev-vdW-DF2": 2.22, "RPBE": 2.44, "BEEF-vdW": 2.39, "r²SCAN+rVV10": 2.42}, {"member": "9.6 on each nm²", "note": "The clean slab may be a magnet, as its test with spin gave no usable energy. The state on the face isn't the lowest that was found. A structure with a further guest on another site lies 0.83 eV lower, in rev-vdW-DF2 on the structures' mesh, and such structures weren't sought for themselves. The shallow state has one of the film's atoms 1.5 Å off its site, so its energy includes that rearrangement. The shallow state isn't the lowest that was found. A structure with one of the film's atoms moved by over 1.5 Å lies 0.31 eV lower, in rev-vdW-DF2 on the structures' mesh, and such structures weren't sought for themselves. The deep state isn't the lowest that was found. A structure with a further guest on another site lies 0.12 eV lower, in rev-vdW-DF2 on the structures' mesh, and such structures weren't sought for themselves. The top before the shallow state is 0.03 eV lower with spin in rev-vdW-DF2, with a moment of 0.2 μB. Every method's energy includes that gain, and the structure wasn't relaxed with it. ", "rev-vdW-DF2": 1.67, "RPBE": 1.84, "BEEF-vdW": 1.83, "r²SCAN+rVV10": 1.96}], "agreement": {"margin": 0.05, "all methods": {"on_each_member's_sign": {"agree": 3, "disagree": 0}, "on_each_pair's_order": {"agree": 3, "disagree": 0}}, "RPBE against rev-vdW-DF2": {"on_each_member's_sign": {"agree": 3, "disagree": 0}, "on_each_pair's_order": {"agree": 3, "disagree": 0}, "mean_difference": 0.23, "mean_absolute_difference_as_percent_of_the_mean_size": 10.7, "mean_absolute_difference_in_changes_between_members_as_percent_of_their_mean_size": 14.3}, "BEEF-vdW against rev-vdW-DF2": {"on_each_member's_sign": {"agree": 3, "disagree": 0}, "on_each_pair's_order": {"agree": 3, "disagree": 0}, "mean_difference": 0.193, "mean_absolute_difference_as_percent_of_the_mean_size": 9.0, "mean_absolute_difference_in_changes_between_members_as_percent_of_their_mean_size": 9.9}, "r²SCAN+rVV10 against rev-vdW-DF2": {"on_each_member's_sign": {"agree": 3, "disagree": 0}, "on_each_pair's_order": {"agree": 3, "disagree": 0}, "mean_difference": 0.243, "mean_absolute_difference_as_percent_of_the_mean_size": 11.3, "mean_absolute_difference_in_changes_between_members_as_percent_of_their_mean_size": 9.9}}}, {"quantity": "the barrier from the face to the shallow state, in eV", "methods_and_checks": ["Plane-wave PAW DFT in VASP 6.6.1, with its usual datasets at 450 eV. rev-vdW-DF2 made the structures, from the proposals of the learned potential PET-MAD. RPBE, BEEF-vdW and r²SCAN+rVV10 are single points on those, with all lengths scaled to each one's own lattice. The face is an ideal one, in a small cell with no other defect, and energies are electronic unless they say otherwise. The shallow zone is the first 2 to 3 Å under the face, and the deep one the next as many. The values are for one atom going under, while any others stay on the face. Our check against measurements, mostly quoted ones, had only lone atoms in pure metals, with no halogen and only two on a lattice site. It added the interstitials' zero-point energies. For the deepest H's energy against the enthalpy of solution in the bulk, in 14 cases (H), rev-vdW-DF2 was off by a mean 0.11 eV (24% of their mean size), and by 21% in the changes between them, which met our mark. The first figure is 42% in RPBE, 52% in BEEF-vdW and 23% in r²SCAN+rVV10. For the face's state against the deepest, beside the enthalpy of segregation, in 15 cases (C, S, Si and H), rev-vdW-DF2 was off by a mean 0.29 eV (23% of their mean size), and by 56% in the changes between them, which missed our mark. The first figure is 25% in RPBE, 25% in BEEF-vdW and 30% in r²SCAN+rVV10. Those on a lattice site were off by 0.70 eV (50%) and 0.75 eV (79%), against measurements that we had marked beforehand as weak. For the barriers against measured ones, most of which are of diffusion in the bulk and were set beside the inner hop's, in 15 cases (C, H, N and O), rev-vdW-DF2 was off by a mean 0.24 eV (18% of their mean size), and by 34% in the changes between them, which missed our mark. The first figure is 17% in RPBE, 19% in BEEF-vdW and 19% in r²SCAN+rVV10."], "members": [{"member": "1.9 on each nm²", "note": "The clean slab may be a magnet, as its test with spin gave no usable energy. The shallow state has a whole plane of the film shifted sideways by 0.3 Å, so its energy may depend on the slab's size. The top before the deep state may be too high, as another route couldn't be settled in DFT. Its proposed saddle didn't converge.", "rev-vdW-DF2": 2.47, "RPBE": 2.76, "BEEF-vdW": 2.67, "r²SCAN+rVV10": 2.73}, {"member": "9.6 on each nm²", "note": "The clean slab may be a magnet, as its test with spin gave no usable energy. The state on the face isn't the lowest that was found. A structure with a further guest on another site lies 0.83 eV lower, in rev-vdW-DF2 on the structures' mesh, and such structures weren't sought for themselves. The shallow state has one of the film's atoms 1.5 Å off its site, so its energy includes that rearrangement. The shallow state isn't the lowest that was found. A structure with one of the film's atoms moved by over 1.5 Å lies 0.31 eV lower, in rev-vdW-DF2 on the structures' mesh, and such structures weren't sought for themselves. The deep state isn't the lowest that was found. A structure with a further guest on another site lies 0.12 eV lower, in rev-vdW-DF2 on the structures' mesh, and such structures weren't sought for themselves. The top before the shallow state is 0.03 eV lower with spin in rev-vdW-DF2, with a moment of 0.2 μB. Every method's energy includes that gain, and the structure wasn't relaxed with it. ", "rev-vdW-DF2": 0.62, "RPBE": 0.84, "BEEF-vdW": 0.74, "r²SCAN+rVV10": 0.56}], "agreement": {"margin": 0.05, "all methods": {"on_each_member's_sign": {"agree": 2, "disagree": 0}, "on_each_pair's_order": {"agree": 1, "disagree": 0}}, "RPBE against rev-vdW-DF2": {"on_each_member's_sign": {"agree": 2, "disagree": 0}, "on_each_pair's_order": {"agree": 1, "disagree": 0}, "mean_difference": 0.255, "mean_absolute_difference_as_percent_of_the_mean_size": 16.5, "mean_absolute_difference_in_changes_between_members_as_percent_of_their_mean_size": 3.8}, "BEEF-vdW against rev-vdW-DF2": {"on_each_member's_sign": {"agree": 2, "disagree": 0}, "on_each_pair's_order": {"agree": 1, "disagree": 0}, "mean_difference": 0.16, "mean_absolute_difference_as_percent_of_the_mean_size": 10.4, "mean_absolute_difference_in_changes_between_members_as_percent_of_their_mean_size": 4.3}, "r²SCAN+rVV10 against rev-vdW-DF2": {"on_each_member's_sign": {"agree": 2, "disagree": 0}, "on_each_pair's_order": {"agree": 1, "disagree": 0}, "mean_difference": 0.1, "mean_absolute_difference_as_percent_of_the_mean_size": 10.4, "mean_absolute_difference_in_changes_between_members_as_percent_of_their_mean_size": 17.3}}}]}